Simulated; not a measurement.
{"formula": "Nb6FeIr", "space_group": "Pm-3", "property": "relaxed structure and formation energy", "method": {"name": "r²SCAN", "program": "dft", "known_error": "On magnetic metals in our tests, it missed measured formation enthalpies by 0.08 eV per atom and volumes by 2% on average. Its competing phases and elements may have used any of our builds. Put on one zero, their energies agreed within 0.13 meV per atom in nine of ten, but about one magnetic run in fifty ended in another state."}, "notes": ["A learned potential took the relaxation's first steps, and DFT finished it. No distortion of lower symmetry was looked for, except any that an order of spins or orbitals brings, so the crystal may be unstable against one.", "The values with spin–orbit coupling rest on a further run, with no atom moved and the spins started along c. All the others leave it out.", "The hull is built from a list of measured and predicted phases of these elements, in the same method. Most of those were relaxed by a learned potential and then loosely by DFT, which in a few left the potential's cell as it was.", "In our tests the cohesive energies of 22 transition metals missed by 0.4 eV per atom on average, and a compound carries its elements' errors in proportion.", "The states at the Fermi level are averaged over about 0.1 eV.", "The formation energy is relative to bcc Nb, ferromagnetic bcc Fe and fcc Ir.", "Our list of phases has no other structure of this formula, so none was compared.", "r²SCAN puts the magnetic metals Cr, Fe and Co too low in energy beside many of their compounds, so one that has been made can seem unstable, most of all where that element is among its competing phases. In our tests, the formation energies of CoSb, Co₂P, Zr₂Co, HfCo₂, FeGe, FeSi and Cr₃Si lay about 0.1 to 0.2 eV per atom above measured ones, but those of Pt's alloys with Cr or Fe (CrPt₃, FePt, FePt₃ and Fe₃Pt) lay about as far below.", "r²SCAN can give a metal moments that are too large, or that the real one lacks, and can choose the wrong order."], "values": {"formation_energy_eV_per_atom": -0.241, "energy_above_hull_meV_per_atom": 11, "cohesive_energy_eV_per_atom": 6.54, "band_gap_eV": 0.0, "states_at_fermi_level_per_eV_per_atom": 0.84, "unenhanced_sommerfeld_coefficient_mJ_per_K2_per_mol_of_atoms": 1.99, "density_g_per_cm3": 9.92, "volume_Å3_per_atom": 16.86, "magnetic_order": "antiferromagnetic", "kind_of_order_is_decided_in_this_method": true, "net_moment_μB_per_formula_unit": 0.0, "formation_energy_with_spin_orbit_eV_per_atom": -0.247, "band_gap_with_spin_orbit_eV": 0.0, "states_at_fermi_level_with_spin_orbit_per_eV_per_atom": 0.82, "dimensions_of_bonding": 3, "is_polar": false, "nearest_neighbours_Å": {"Nb–Nb": 2.56, "Nb–Fe": 2.87, "Nb–Ir": 2.87}, "neighbours": {"Nb": "10 Nb (1 at 2.56, 1 at 2.57 and 8 at 3.14 Å), 2 Fe at 2.87 Å and 2 Ir at 2.87 Å", "Fe": "12 Nb at 2.87 Å [icosahedron]", "Ir": "12 Nb at 2.87 Å [icosahedron]"}, "lowest_mixture_of_other_formulas": [{"formula": "Nb3Ir", "space_group": "Pm-3n", "share_of_atoms": 0.411, "formation_energy_eV_per_atom": -0.487, "structure_is_from": "the Materials Project"}, {"formula": "Nb15Ir", "space_group": "Pm-3m", "share_of_atoms": 0.357, "formation_energy_eV_per_atom": -0.126, "structure_is_from": "our own calculations"}, {"formula": "Nb6Fe7", "space_group": "R-3m", "share_of_atoms": 0.232, "formation_energy_eV_per_atom": -0.033, "structure_is_from": "the Materials Project"}], "energy_above_that_mixture_meV_per_atom": 11}, "structure": {"cell": {"a": 5.129}, "sites": [["Nb", "6f", 0.2492, 0, 0.5], ["Fe", "1a", 0, 0, 0], ["Ir", "1b", 0.5, 0.5, 0.5]], "relaxed_in": "r²SCAN", "before_relaxation": {"source": "a calculated one, made by putting other elements into a structure from the Materials Project or the Crystallography Open Database and relaxing it with the learned potential PET-OMat", "space_group": "Pm-3", "cell": {"a": 5.143}, "sites": [["Nb", "6f", 0.2485, 0, 0.5], ["Fe", "1a", 0, 0, 0], ["Ir", "1b", 0.5, 0.5, 0.5]]}}, "run_times": {"relaxation_and_ground_state": ["The learned potential PET-OMat, first guess at the structure, which DFT may not use (8 atoms): 12 s on 4 vCPUs (AMD EPYC).", "r²SCAN single point (8 atoms, 5×5×5 k-mesh, spin-polarised): 10 s on 4 vCPUs (AMD EPYC).", "r²SCAN relaxation (8 atoms, 250 k-points, spin-polarised, 5 steps): 11 s on 16 vCPUs (AMD EPYC).", "r²SCAN single point, 4 runs: from 7 s (8 atoms, 432 k-points, light settings) to 19 s (16 atoms, 6×6×6 k-mesh, spin-polarised, light settings) on 4 vCPUs (AMD EPYC), summing to 56 s.", "r²SCAN single point, 3 runs (16 atoms, spin-polarised): from 14 s (216 k-points, light settings) to 15 s (7×7×7 k-mesh) on 16 vCPUs (AMD EPYC), summing to 43 s.", "r²SCAN single point with band energies (16 atoms, 7×7×7 k-mesh, bands at 54 k-points, spin-polarised): 19 s on 16 vCPUs (AMD EPYC).", "r²SCAN single point with density of states (16 atoms, 4×4×4 k-mesh, 8×8×8 k-mesh for the density of states, spin-polarised): 15 s on 16 vCPUs (AMD EPYC).", "r²SCAN+SOC single point with density of states (16 atoms, 4×4×4 k-mesh, 8×8×8 k-mesh for the density of states): 69 s on 16 vCPUs (AMD EPYC).", "Together these used 47 vCPU-minutes."]}}